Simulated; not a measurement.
{"material": "amorphous SiO₂/largely crystalline HfO₂ with an oxide layer of 50% Nb and 50% Tm", "family": "dipole layers between amorphous silica and largely crystalline hafnia", "design": {"dopant": "Tm", "codopant": "Nb", "share": 50}, "added_cations_1e14_per_cm2": {"Nb": 3.63, "Tm": 3.63}, "method": "Learned potentials made this structure. NEP89 quenched the two films, and PET-MAD relaxed them, and then, with every mass set to 25 u, melted the middle of the stack at 5000 K, held it at 3200 K for 4.5 ps, cooled it to 1400 K in 9 ps and then to 100 K, and relaxed it. r²SCAN in our DFT code at 500 eV (PAW, Γ point, dipole correction) then relaxed it for up to 12 steps, towards 0.12 eV/Å. Atoms tagged 0 stayed where the potentials put them, and those tagged 2 moved as one body. The undoped stacks' and crystalline oxides' values were calculated beforehand in our DFT code, with the same PAW files. A threshold shift is the vacuum step of a blank, which is the same stack with a layer of HfO₂, less this stack's. The learned potential is poor for open 4f shells, so it melted Lu in place of Tm, and only the DFT relaxation tells the two apart. There Tm is trivalent, with its 4f electrons held in the core, so their levels are left out of the gap.", "check_against_measurements": "This method missed its check: for six elements, differences between mean shifts were 0.32 V off, where 0.25 was allowed and predicting no change gives 0.44. That supports a large change's direction, and not its size. The other quantities are unchecked. No measured shift was compared for Nb. No measured shift was compared for Tm.", "limits": "There is no silicon channel, gate metal or fixed charge, and the layer was put at the interface by hand. The potentials have no explicit long-range electrostatics. PET-MAD's energies favour large dipoles more than r²SCAN's do, so it probably exaggerates differences between layers. The slab's free faces can set its gap. The melt's height is fixed by an assumed volume for each oxide, which the added thickness mostly repeats.", "note": "This is one small glass. Its step scatters from glass to glass by 0.6 to 1.2 V, depending on the layer, so only the mean of many is a prediction. A state's shares are as our DFT code divides it among the atoms, and another division would give other shares.", "caution": "Some of these results are doubtful; see the notes after them.", "zero_of_the_shifts": "The blank only adds HfO₂ to HfO₂, which should shift nothing, yet its vacuum step lies 0.26 ± 0.05 V from that of the stack with no layer, for an unknown cause. So the zero of these shifts is unsure by about that much, and those from the blank were mostly more negative than the measured ones. This layer's mean shift is negative from the blank and positive from the stack with no layer, so the calculation doesn't show which way it moves a threshold.", "threshold_shift_of_all_cells_V": {"mean": -0.153, "standard_error": 0.073, "cells": 128, "mean_from_the_stack_with_no_layer": 0.112}, "r2SCAN": {"vacuum_step_hafnia_less_silica_eV": -0.483, "slab_gap_eV": 2.801, "highest_filled_state_shares": {"Si": 0.0, "O": 0.95, "Hf": 0.04, "Nb": 0.0, "Tm": 0.0}, "lowest_empty_state_shares": {"Si": 0.02, "O": 0.36, "Hf": 0.01, "Nb": 0.61, "Tm": 0.0}, "threshold_shift_V": -0.913, "largest_force_left_eV_per_angstrom": 0.049, "dopants": {"Nb": {"effective_coordination_number": 4.76, "oxygen_bond_angstrom": 1.928, "share_of_its_oxygens_on_Si": 0.28, "share_of_its_oxygens_on_Hf": 0.56}, "Tm": {"effective_coordination_number": 5.12, "oxygen_bond_angstrom": 2.219, "share_of_its_oxygens_on_Si": 0.53, "share_of_its_oxygens_on_Hf": 0.42}}, "Si_O_Si_bridges": 41, "oxygens_on_one_Si": 13, "O_O_bonds": 0}, "structure_from_the_learned_potentials": {"cell_angstrom": [10.5, 10.5, 29.0], "elements": "Si O O Si O O O O O O O O O O Si O O O O Si O Si O Si O O O Si O O Si O Si Si O O O O O Si O O Si Si Si Si Si O O O O O O Si Si O O O Si Si Si Si O O O O O O Si Si O O O O Hf O O Hf Hf O O Hf O O O O O Hf Hf O O Hf Hf O O Hf O O O O O Hf O O O Hf Hf Hf O O Hf O O O Hf O O O O O O O O Hf O Hf Hf Hf Hf O O O O O O O O Hf Hf Hf Hf O O O O Nb O Nb O O Nb O O O O O Tm O O Tm Nb Tm Tm O O O O O", "tags": "100111110011010010000000101011011001100100010100000110010011110011111001221221222221111112221121211121212221121212221122112211212111221212221111111111111111111111111111", "positions_angstrom": [[5.404, 5.24, 9.73], [6.033, 1.217, 6.13], [3.886, 8.082, 8.446], [3.534, 5.747, 11.726], [0.007, 5.136, 9.588], [7.479, 8.438, 11.746], [10.189, 0.646, 9.409], [4.959, 3.698, 10.181], [4.447, 2.524, 7.857], [1.002, 2.716, 5.094], [2.773, 4.22, 11.546], [3.712, 4.625, 18.063], [8.086, 0.843, 7.816], [1.54, 7.992, 9.665], [3.244, 1.565, 8.387], [6.092, 9.52, 7.662], [10.184, 7.658, 11.614], [9.304, 9.105, 7.865], [6.905, 5.936, 5.859], [1.547, 9.244, 5.697], [5.449, 5.414, 8.109], [9.769, 4.477, 8.326], [0.288, 3.91, 7.226], [2.596, 6.413, 5.82], [5.503, 1.539, 14.258], [10.462, 9.365, 5.418], [7.92, 10.223, 10.094], [6.982, 0.121, 6.833], [6.137, 0.184, 12.161], [4.706, 5.704, 12.79], [2.14, 1.703, 5.708], [8.387, 6.795, 13.384], [6.717, 9.667, 11.04], [4.805, 9.402, 8.634], [7.857, 9.764, 5.764], [6.72, 5.575, 10.554], [1.721, 9.279, 12.054], [8.753, 5.523, 7.636], [1.642, 5.239, 5.222], [3.706, 3.001, 10.908], [5.622, 3.816, 5.958], [9.032, 7.354, 5.801], [8.516, 5.862, 6.072], [4.868, 0.858, 12.953], [4.952, 2.414, 6.306], [10.126, 2.174, 9.858], [9.152, 8.893, 6.23], [4.192, 6.049, 5.801], [2.104, 0.169, 5.156], [2.278, 7.878, 5.115], [9.487, 4.816, 5.211], [2.856, 2.072, 9.859], [0.586, 6.766, 16.394], [5.515, 5.344, 6.473], [2.284, 7.912, 8.198], [5.409, 9.342, 10.136], [2.138, 6.531, 7.375], [2.01, 1.713, 7.344], [8.879, 10.36, 8.809], [1.271, 7.939, 11.268], [8.857, 8.057, 12.572], [9.285, 3.747, 13.758], [3.814, 0.082, 8.224], [1.738, 9.137, 7.301], [9.147, 3.056, 8.97], [0.422, 2.661, 11.078], [4.098, 6.116, 10.248], [3.704, 10.31, 13.369], [2.174, 9.793, 13.558], [0.465, 4.179, 5.636], [3.65, 2.209, 5.359], [1.021, 4.806, 18.186], [7.315, 10.067, 23.84], [2.067, 3.056, 23.857], [7.508, 8.234, 19.752], [2.067, 10.06, 23.845], [4.51, 6.552, 23.906], [2.41, 8.248, 19.781], [5.94, 3.056, 22.366], [9.754, 3.059, 23.903], [7.314, 3.063, 23.834], [0.694, 10.061, 22.374], [9.756, 6.563, 23.897], [9.036, 8.319, 18.182], [1.082, 8.395, 18.2], [8.694, 10.02, 20.013], [3.133, 6.467, 16.271], [4.949, 3.094, 18.568], [7.584, 4.926, 19.829], [2.067, 6.563, 23.856], [4.511, 3.05, 23.901], [0.696, 3.062, 22.382], [2.414, 4.83, 19.728], [8.685, 3.164, 19.899], [10.08, 4.81, 22.088], [4.965, 9.979, 18.487], [2.103, 8.308, 21.894], [0.924, 10.091, 20.194], [5.911, 6.283, 16.192], [5.144, 10.258, 16.389], [7.351, 8.31, 21.889], [10.12, 10.046, 18.568], [10.078, 8.312, 22.082], [3.476, 3.101, 20.084], [2.106, 4.813, 21.901], [8.609, 8.311, 23.471], [3.359, 1.303, 23.479], [7.642, 1.296, 19.777], [3.486, 9.972, 19.95], [7.353, 4.818, 21.885], [2.448, 1.309, 19.814], [4.51, 10.053, 23.904], [0.948, 6.588, 20.139], [9.756, 10.061, 23.897], [8.606, 1.311, 23.468], [7.35, 1.311, 21.882], [0.937, 3.027, 20.165], [6.323, 6.572, 20.35], [10.079, 1.314, 22.084], [4.823, 1.304, 22.082], [1.176, 1.304, 18.201], [8.93, 4.895, 17.907], [4.828, 4.807, 22.091], [3.359, 8.302, 23.479], [6.199, 4.895, 18.39], [4.782, 6.514, 17.74], [8.606, 4.81, 23.471], [10.214, 6.612, 18.418], [5.941, 10.056, 22.371], [7.932, 4.195, 14.533], [2.699, 2.678, 15.773], [2.407, 10.141, 16.434], [2.103, 1.315, 21.894], [4.827, 8.304, 22.088], [6.067, 8.212, 18.333], [7.316, 6.562, 23.85], [9.123, 1.318, 18.309], [0.697, 6.561, 22.379], [5.946, 6.557, 22.376], [3.362, 4.804, 23.484], [10.2, 3.077, 18.49], [8.796, 6.54, 19.914], [6.439, 1.063, 18.142], [7.828, 0.491, 15.416], [10.279, 10.481, 16.27], [9.527, 0.367, 14.612], [6.184, 2.964, 20.19], [6.165, 1.181, 16.013], [6.181, 10.068, 20.21], [8.915, 4.225, 12.23], [1.612, 1.296, 16.229], [1.196, 0.491, 14.166], [3.577, 8.339, 17.878], [3.503, 6.558, 19.749], [5.914, 3.0, 16.606], [4.202, 2.021, 12.065], [6.967, 5.444, 12.64], [2.057, 8.484, 14.518], [0.259, 4.42, 14.045], [0.411, 4.767, 11.591], [2.092, 8.004, 16.397], [7.216, 4.767, 16.443], [1.465, 4.608, 15.952], [9.413, 2.079, 13.844], [2.066, 6.59, 11.871], [0.198, 2.861, 16.446], [3.892, 1.354, 18.314], [9.305, 9.402, 13.428]]}, "structure_after_r2SCAN": {"cell_angstrom": [10.5, 10.5, 29.0], "elements": "Si O O Si O O O O O O O O O O Si O O O O Si O Si O Si O O O Si O O Si O Si Si O O O O O Si O O Si Si Si Si Si O O O O O O Si Si O O O Si Si Si Si O O O O O O Si Si O O O O Hf O O Hf Hf O O Hf O O O O O Hf Hf O O Hf Hf O O Hf O O O O O Hf O O O Hf Hf Hf O O Hf O O O Hf O O O O O O O O Hf O Hf Hf Hf Hf O O O O O O O O Hf Hf Hf Hf O O O O Nb O Nb O O Nb O O O O O Tm O O Tm Nb Tm Tm O O O O O", "tags": "100111110011010010000000101011011001100100010100000110010011110011111001221221222221111112221121211121212221121212221122112211212111221212221111111111111111111111111111", "positions_angstrom": [[5.395, 5.199, 9.717], [6.033, 1.217, 6.13], [3.886, 8.082, 8.446], [3.526, 5.689, 11.686], [0.026, 5.133, 9.567], [7.482, 8.289, 11.641], [10.163, 0.64, 9.425], [4.956, 3.659, 10.178], [4.447, 2.524, 7.857], [1.002, 2.716, 5.094], [2.777, 4.162, 11.545], [3.6, 4.335, 17.805], [8.086, 0.843, 7.816], [1.497, 7.933, 9.618], [3.244, 1.565, 8.387], [6.092, 9.52, 7.662], [10.172, 7.45, 11.545], [9.304, 9.105, 7.865], [6.905, 5.936, 5.859], [1.547, 9.244, 5.697], [5.449, 5.414, 8.109], [9.769, 4.477, 8.326], [0.288, 3.91, 7.226], [2.596, 6.413, 5.82], [5.422, 1.384, 14.205], [10.462, 9.365, 5.418], [7.91, 10.177, 10.087], [6.982, 0.121, 6.833], [6.156, 0.061, 12.151], [4.702, 5.629, 12.735], [2.14, 1.703, 5.708], [8.379, 6.631, 13.314], [6.726, 9.566, 11.017], [4.805, 9.402, 8.634], [7.857, 9.764, 5.764], [6.718, 5.527, 10.521], [1.634, 9.219, 11.926], [8.753, 5.523, 7.636], [1.642, 5.239, 5.222], [3.706, 2.948, 10.905], [5.622, 3.816, 5.958], [9.032, 7.354, 5.801], [8.516, 5.862, 6.072], [4.842, 0.716, 12.879], [4.952, 2.414, 6.306], [10.119, 2.171, 9.863], [9.152, 8.893, 6.23], [4.192, 6.049, 5.801], [2.104, 0.169, 5.156], [2.278, 7.878, 5.115], [9.487, 4.816, 5.211], [2.841, 2.058, 9.847], [0.523, 6.501, 16.17], [5.515, 5.344, 6.473], [2.284, 7.912, 8.198], [5.403, 9.29, 10.125], [2.138, 6.531, 7.375], [2.01, 1.713, 7.344], [8.869, 10.351, 8.812], [1.234, 7.841, 11.206], [8.839, 7.879, 12.475], [9.244, 3.502, 13.56], [3.814, 0.082, 8.224], [1.738, 9.137, 7.301], [9.154, 3.052, 8.957], [0.476, 2.65, 11.039], [4.077, 6.061, 10.21], [3.678, 10.143, 13.215], [2.147, 9.644, 13.43], [0.465, 4.179, 5.636], [3.65, 2.209, 5.359], [0.938, 4.515, 17.964], [7.264, 9.761, 23.611], [2.017, 2.75, 23.628], [7.444, 7.938, 19.528], [2.017, 9.755, 23.616], [4.46, 6.247, 23.677], [2.346, 7.955, 19.561], [5.889, 2.75, 22.136], [9.704, 2.754, 23.674], [7.264, 2.758, 23.604], [0.644, 9.756, 22.144], [9.706, 6.257, 23.668], [8.965, 8.027, 17.963], [1.014, 8.109, 17.976], [8.643, 9.723, 19.797], [3.06, 6.197, 16.025], [4.86, 2.84, 18.348], [7.515, 4.634, 19.611], [2.016, 6.257, 23.626], [4.46, 2.745, 23.672], [0.646, 2.756, 22.153], [2.337, 4.541, 19.507], [8.628, 2.87, 19.683], [10.029, 4.505, 21.859], [4.909, 9.66, 18.261], [2.053, 8.003, 21.664], [0.879, 9.783, 19.969], [5.827, 5.968, 15.942], [5.144, 9.907, 16.16], [7.301, 8.004, 21.659], [10.061, 9.75, 18.354], [10.027, 8.006, 21.853], [3.412, 2.819, 19.859], [2.056, 4.508, 21.671], [8.559, 8.005, 23.241], [3.308, 0.998, 23.249], [7.59, 0.996, 19.562], [3.434, 9.672, 19.716], [7.302, 4.513, 21.655], [2.412, 1.008, 19.602], [4.46, 9.748, 23.675], [0.888, 6.293, 19.904], [9.706, 9.755, 23.667], [8.556, 1.005, 23.238], [7.3, 1.006, 21.653], [0.878, 2.743, 19.942], [6.27, 6.274, 20.124], [10.028, 1.008, 21.854], [4.773, 0.998, 21.853], [1.115, 1.022, 18.023], [8.865, 4.593, 17.7], [4.778, 4.501, 21.862], [3.308, 7.997, 23.25], [6.096, 4.635, 18.186], [4.699, 6.224, 17.491], [8.556, 4.505, 23.241], [10.144, 6.325, 18.199], [5.89, 9.751, 22.142], [7.892, 3.94, 14.343], [2.693, 2.435, 15.634], [2.394, 9.858, 16.239], [2.052, 1.01, 21.665], [4.776, 7.999, 21.859], [5.992, 7.892, 18.11], [7.266, 6.256, 23.62], [9.066, 1.026, 18.097], [0.647, 6.256, 22.15], [5.895, 6.251, 22.147], [3.312, 4.498, 23.255], [10.133, 2.779, 18.289], [8.737, 6.24, 19.687], [6.404, 0.701, 17.932], [7.835, 0.266, 15.251], [10.276, 10.179, 16.102], [9.539, 0.174, 14.469], [6.126, 2.66, 19.945], [6.156, 0.864, 15.885], [6.126, 9.75, 19.981], [8.882, 4.069, 12.065], [1.63, 1.036, 16.085], [1.188, 0.342, 14.039], [3.498, 8.043, 17.644], [3.436, 6.26, 19.509], [5.907, 2.696, 16.471], [4.225, 1.915, 11.998], [6.94, 5.277, 12.603], [2.006, 8.28, 14.307], [0.2, 4.198, 13.889], [0.402, 4.753, 11.582], [2.023, 7.742, 16.178], [7.158, 4.471, 16.263], [1.452, 4.332, 15.796], [9.377, 1.855, 13.616], [2.071, 6.534, 11.825], [0.168, 2.546, 16.229], [3.844, 1.064, 18.08], [9.317, 9.224, 13.29]]}, "notes_on_the_results": {"known_limit": "Where our DFT code holds a lanthanide's 4f shell in the core, it uses pslibrary's PAW files with an added f projector. That projector was set by agreement with VASP, so a repeat in VASP isn't wholly independent. "}, "run_times": ["melt and quench of 2 cells with the learned potential PET-MAD, 64 runs (168 atoms): 2,195 to 6,364 s each on 4 vCPUs (AMD EPYC, Intel Xeon).", "r²SCAN relaxation in our DFT code, 128 runs (168 atoms): 156 to 834 s each on 16 vCPUs (AMD EPYC, Intel Xeon).", "HSE06 single point in our DFT code, 4 runs (168 atoms): 662 to 961 s each on 16 vCPUs (AMD EPYC)."]}